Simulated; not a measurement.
{"material": "amorphous SiO₂/largely crystalline HfO₂ with an oxide layer of 75% Sm and 25% Al", "family": "dipole layers between amorphous silica and largely crystalline hafnia", "design": {"dopant": "Sm", "codopant": "Al", "share": 25}, "added_cations_1e14_per_cm2": {"Al": 1.81, "Sm": 5.44}, "method": "Learned potentials made this structure. NEP89 quenched the two films, and PET-MAD relaxed them, and then, with every mass set to 25 u, melted the middle of the stack at 5000 K, held it at 3200 K for 4.5 ps, cooled it to 1400 K in 9 ps and then to 100 K, and relaxed it. r²SCAN in our DFT code at 500 eV (PAW, Γ point, dipole correction) then relaxed it for up to 12 steps, towards 0.12 eV/Å. Atoms tagged 0 stayed where the potentials put them, and those tagged 2 moved as one body. The undoped stacks' and crystalline oxides' values were calculated beforehand in our DFT code, with the same PAW files. A threshold shift is the vacuum step of a blank, which is the same stack with a layer of HfO₂, less this stack's. The learned potential is poor for open 4f shells, so it melted Y in place of Sm, and only the DFT relaxation tells the two apart. There Sm is trivalent, with its 4f electrons held in the core, so their levels are left out of the gap.", "check_against_measurements": "This method missed its check: for six elements, differences between mean shifts were 0.32 V off, where 0.25 was allowed and predicting no change gives 0.44. That supports a large change's direction, and not its size. The other quantities are unchecked. Measured with Al alone, in other stacks: +40 mV for each 10¹⁴/cm² (Suarez-Segovia et al., IEEE Electron Device Letters), and +0.12 V for 0.56 nm of its oxide (Zheng et al., IEEE Transactions on Electron Devices, 2022). No measured shift was compared for Sm.", "limits": "There is no silicon channel, gate metal or fixed charge, and the layer was put at the interface by hand. The potentials have no explicit long-range electrostatics. PET-MAD's energies favour large dipoles more than r²SCAN's do, so it probably exaggerates differences between layers. The slab's free faces can set its gap. The melt's height is fixed by an assumed volume for each oxide, which the added thickness mostly repeats.", "note": "This is one small glass. Its step scatters from glass to glass by 0.6 to 1.2 V, depending on the layer, so only the mean of many is a prediction. A state's shares are as our DFT code divides it among the atoms, and another division would give other shares.", "caution": "Some of these results are doubtful; see the notes after them.", "zero_of_the_shifts": "The blank only adds HfO₂ to HfO₂, which should shift nothing, yet its vacuum step lies 0.26 ± 0.05 V from that of the stack with no layer, for an unknown cause. So the zero of these shifts is unsure by about that much, and those from the blank were mostly more negative than the measured ones.", "threshold_shift_of_all_cells_V": {"mean": -0.41, "standard_error": 0.08, "cells": 128, "mean_from_the_stack_with_no_layer": -0.145}, "r2SCAN": {"vacuum_step_hafnia_less_silica_eV": -1.401, "slab_gap_eV": 3.939, "highest_filled_state_shares": {"Si": 0.01, "O": 0.95, "Hf": 0.02, "Sm": 0.01, "Al": 0.0}, "lowest_empty_state_shares": {"Si": 0.0, "O": 0.4, "Hf": 0.6, "Sm": 0.0, "Al": 0.0}, "threshold_shift_V": -0.225, "largest_force_left_eV_per_angstrom": 0.437, "dopants": {"Al": {"effective_coordination_number": 4.82, "oxygen_bond_angstrom": 1.84, "share_of_its_oxygens_on_Si": 0.4, "share_of_its_oxygens_on_Hf": 0.7}, "Sm": {"effective_coordination_number": 4.89, "oxygen_bond_angstrom": 2.294, "share_of_its_oxygens_on_Si": 0.54, "share_of_its_oxygens_on_Hf": 0.61}}, "Si_O_Si_bridges": 39, "oxygens_on_one_Si": 18, "O_O_bonds": 0}, "structure_from_the_learned_potentials": {"cell_angstrom": [10.5, 10.5, 29.0], "elements": "Si Si O O Si O O Si O Si Si Si O O O O Si Si O O O O Si O O O O O Si O Si O O O O O Si O Si O Si O O O O O O O O O Si O Si Si Si Si O Si O O O O O Si Si O O O O O O Si O O O O O O Hf O O O O O Hf O O Hf O Hf O O Hf O O O Hf Hf O Hf Hf O O Hf O O O O Hf Hf O Hf Hf Hf O O O O Hf O O O O O O O Hf O Hf Hf O O Hf O O O O Hf Hf Hf O Hf O O Sm O Sm O O Sm O Sm Al O O O O O Al O Sm O O Sm", "tags": "10011110111001011101001010100101101010011100011111101000111000010011101011221221211222222111112112122221121222212121111222111111212221212121112211111111111111111111", "positions_angstrom": [[10.288, 2.389, 12.824], [10.06, 7.42, 6.239], [2.42, 7.739, 7.378], [3.535, 8.121, 9.719], [2.724, 2.793, 13.287], [0.976, 3.462, 9.521], [8.395, 7.132, 10.905], [6.4, 3.985, 6.786], [8.299, 2.344, 9.461], [7.132, 3.769, 14.373], [6.539, 2.332, 16.914], [7.18, 6.887, 5.933], [9.618, 8.591, 7.291], [6.805, 1.029, 10.983], [2.889, 2.609, 8.302], [0.628, 9.4, 9.82], [0.183, 4.428, 10.51], [8.044, 4.005, 9.447], [6.654, 5.325, 5.843], [0.958, 5.811, 11.119], [2.307, 5.9, 5.582], [6.117, 7.909, 5.202], [7.026, 6.298, 11.1], [0.992, 3.598, 6.776], [4.277, 3.939, 9.891], [8.722, 7.001, 5.373], [0.052, 6.901, 15.756], [6.251, 1.048, 8.35], [8.091, 9.01, 7.656], [8.049, 5.115, 14.446], [3.432, 8.661, 8.228], [2.279, 0.892, 10.42], [7.177, 2.818, 13.068], [0.709, 1.144, 8.223], [10.141, 3.626, 11.789], [4.889, 4.062, 7.355], [2.24, 5.712, 12.282], [2.571, 5.163, 8.056], [4.986, 8.916, 5.827], [3.43, 6.704, 11.834], [1.544, 0.094, 9.249], [1.33, 1.933, 12.972], [0.806, 8.001, 5.335], [0.138, 6.085, 7.0], [6.625, 2.439, 6.204], [7.548, 2.996, 15.773], [7.148, 4.711, 10.594], [2.066, 8.179, 15.532], [3.979, 2.03, 12.639], [9.438, 4.836, 9.572], [4.446, 7.689, 10.982], [2.778, 10.134, 8.22], [0.978, 7.445, 14.505], [1.266, 2.675, 8.111], [3.678, 4.028, 8.422], [6.469, 0.862, 6.725], [5.729, 6.942, 10.329], [7.516, 1.326, 12.496], [7.4, 2.721, 18.282], [7.447, 4.266, 7.985], [7.717, 10.283, 6.669], [4.834, 8.659, 7.434], [3.55, 8.438, 5.141], [7.465, 0.917, 9.468], [1.484, 5.181, 6.83], [7.299, 7.582, 7.419], [2.552, 4.152, 12.319], [8.059, 9.899, 9.117], [2.821, 3.307, 14.811], [5.354, 0.035, 5.8], [4.864, 9.006, 11.809], [2.321, 7.546, 5.763], [8.924, 0.505, 15.96], [5.349, 3.401, 17.281], [3.617, 4.199, 23.808], [6.063, 7.693, 23.856], [7.844, 0.674, 20.256], [6.382, 5.941, 22.044], [7.499, 0.693, 22.324], [6.813, 0.215, 13.418], [3.662, 5.938, 21.848], [5.943, 8.53, 14.466], [2.599, 5.6, 17.895], [8.916, 9.441, 21.847], [7.5, 4.192, 22.33], [8.87, 7.693, 23.805], [3.616, 0.694, 23.799], [2.251, 7.69, 22.326], [6.058, 0.688, 23.849], [1.17, 4.221, 18.579], [7.756, 5.554, 18.212], [1.719, 6.169, 13.753], [8.953, 9.586, 19.579], [10.049, 1.15, 18.925], [8.864, 0.695, 23.8], [7.856, 9.182, 18.047], [4.039, 8.676, 15.71], [10.164, 5.941, 23.433], [5.195, 7.809, 19.785], [2.251, 4.192, 22.33], [4.916, 9.439, 23.427], [6.381, 2.443, 22.042], [1.136, 9.442, 22.046], [6.31, 6.518, 14.556], [10.162, 3.969, 19.916], [6.061, 4.188, 23.859], [10.469, 6.094, 18.475], [8.91, 2.446, 21.848], [4.913, 5.94, 23.435], [2.248, 0.693, 22.328], [3.661, 2.449, 21.849], [9.01, 5.735, 19.794], [7.502, 7.691, 22.329], [3.828, 2.345, 19.769], [1.132, 5.94, 22.038], [10.3, 3.671, 17.127], [4.408, 6.665, 15.341], [7.607, 4.227, 20.252], [8.76, 2.419, 19.75], [8.868, 4.199, 23.805], [3.664, 9.439, 21.843], [1.131, 2.442, 22.038], [2.419, 0.587, 20.2], [8.088, 7.631, 20.053], [2.442, 4.355, 20.228], [0.25, 9.202, 18.766], [1.404, 0.456, 18.34], [7.407, 7.14, 16.205], [10.163, 9.44, 23.435], [3.85, 5.955, 19.68], [0.813, 7.689, 23.855], [0.807, 0.693, 23.857], [4.913, 2.441, 23.434], [4.887, 0.713, 19.516], [0.811, 4.189, 23.856], [5.299, 5.846, 18.2], [3.62, 7.692, 23.798], [3.981, 9.427, 19.671], [10.162, 2.442, 23.432], [6.59, 7.5, 18.217], [4.963, 4.016, 19.848], [10.126, 1.952, 15.995], [6.387, 9.44, 22.036], [8.91, 5.943, 21.847], [9.074, 5.495, 16.338], [6.09, 0.882, 16.579], [4.095, 1.894, 10.545], [5.371, 8.739, 17.224], [2.312, 2.49, 18.384], [10.299, 8.01, 11.192], [2.843, 9.44, 17.947], [1.371, 7.628, 17.71], [6.32, 4.338, 18.699], [4.007, 10.084, 14.417], [9.88, 2.896, 14.292], [6.546, 6.377, 12.639], [1.189, 0.906, 16.467], [0.256, 8.229, 13.311], [5.306, 9.753, 13.307], [9.155, 1.25, 12.368], [7.275, 9.732, 15.924], [2.589, 7.598, 20.034], [5.675, 4.452, 14.651], [3.926, 4.617, 16.038]]}, "structure_after_r2SCAN": {"cell_angstrom": [10.5, 10.5, 29.0], "elements": "Si Si O O Si O O Si O Si Si Si O O O O Si Si O O O O Si O O O O O Si O Si O O O O O Si O Si O Si O O O O O O O O O Si O Si Si Si Si O Si O O O O O Si Si O O O O O O Si O O O O O O Hf O O O O O Hf O O Hf O Hf O O Hf O O O Hf Hf O Hf Hf O O Hf O O O O Hf Hf O Hf Hf Hf O O O O Hf O O O O O O O Hf O Hf Hf O O Hf O O O O Hf Hf Hf O Hf O O Sm O Sm O O Sm O Sm Al O O O O O Al O Sm O O Sm", "tags": "10011110111001011101001010100101101010011100011111101000111000010011101011221221211222222111112112122221121222212121111222111111212221212121112211111111111111111111", "positions_angstrom": [[9.975, 2.189, 12.82], [10.06, 7.42, 6.239], [2.42, 7.739, 7.378], [3.505, 8.071, 9.715], [2.458, 2.345, 13.277], [0.951, 3.412, 9.51], [8.297, 7.019, 10.937], [6.4, 3.985, 6.786], [8.194, 2.279, 9.548], [6.753, 3.316, 14.167], [6.474, 1.542, 16.667], [7.18, 6.887, 5.933], [9.618, 8.591, 7.291], [6.649, 0.726, 10.904], [2.889, 2.609, 8.302], [0.611, 9.354, 9.776], [0.075, 4.243, 10.515], [7.96, 3.934, 9.465], [6.654, 5.325, 5.843], [0.898, 5.536, 11.158], [2.307, 5.9, 5.582], [6.117, 7.909, 5.202], [6.921, 6.193, 11.108], [0.992, 3.598, 6.776], [4.236, 3.961, 9.907], [8.722, 7.001, 5.373], [0.01, 6.158, 15.586], [6.251, 1.048, 8.35], [8.091, 9.01, 7.656], [7.705, 4.618, 14.244], [3.432, 8.661, 8.228], [2.184, 0.879, 10.44], [6.774, 2.427, 12.829], [0.709, 1.144, 8.223], [10.02, 3.338, 11.714], [4.889, 4.062, 7.355], [2.233, 5.308, 12.191], [2.571, 5.163, 8.056], [4.986, 8.916, 5.827], [3.378, 6.288, 11.648], [1.51, 0.072, 9.234], [0.969, 1.511, 13.106], [0.806, 8.001, 5.335], [0.138, 6.085, 7.0], [6.625, 2.439, 6.204], [7.17, 2.419, 15.461], [7.063, 4.604, 10.62], [1.999, 7.617, 15.497], [3.742, 1.578, 12.755], [9.363, 4.744, 9.601], [4.343, 7.45, 10.96], [2.778, 10.134, 8.22], [0.957, 6.893, 14.463], [1.266, 2.675, 8.111], [3.678, 4.028, 8.422], [6.469, 0.862, 6.725], [5.673, 6.833, 10.263], [7.28, 0.94, 12.432], [7.419, 1.921, 17.98], [7.447, 4.266, 7.985], [7.717, 10.283, 6.669], [4.834, 8.659, 7.434], [3.55, 8.438, 5.141], [7.418, 0.829, 9.465], [1.484, 5.181, 6.83], [7.299, 7.582, 7.419], [2.427, 3.692, 12.257], [8.059, 9.848, 9.112], [2.343, 2.719, 14.847], [5.354, 0.035, 5.8], [4.638, 8.632, 11.993], [2.321, 7.546, 5.763], [9.27, 0.169, 15.39], [5.197, 2.447, 17.154], [3.618, 3.261, 23.632], [6.063, 6.755, 23.68], [7.766, -0.233, 20.086], [6.383, 5.003, 21.868], [7.5, -0.245, 22.148], [6.674, -0.219, 13.336], [3.662, 5.0, 21.672], [5.866, 8.126, 14.622], [2.573, 4.723, 17.854], [8.917, 8.503, 21.671], [7.501, 3.254, 22.154], [8.871, 6.756, 23.629], [3.617, -0.244, 23.623], [2.252, 6.752, 22.15], [6.058, -0.249, 23.673], [1.153, 3.302, 18.479], [7.745, 4.638, 17.99], [1.808, 5.709, 13.691], [8.972, 8.728, 19.466], [9.989, 0.184, 18.868], [8.865, -0.243, 23.624], [7.945, 8.371, 17.868], [3.937, 8.241, 15.911], [10.165, 5.003, 23.257], [5.235, 6.774, 19.784], [2.252, 3.254, 22.154], [4.916, 8.501, 23.251], [6.382, 1.505, 21.866], [1.137, 8.504, 21.87], [6.108, 6.085, 14.543], [10.089, 3.01, 19.704], [6.062, 3.25, 23.683], [10.438, 5.122, 18.301], [8.91, 1.508, 21.672], [4.914, 5.002, 23.259], [2.248, -0.245, 22.152], [3.661, 1.511, 21.673], [8.962, 4.804, 19.583], [7.503, 6.753, 22.153], [3.843, 1.452, 19.6], [1.133, 5.003, 21.862], [10.546, 2.701, 16.854], [4.3, 6.21, 15.515], [7.563, 3.304, 20.06], [8.671, 1.491, 19.552], [8.869, 3.261, 23.629], [3.665, 8.501, 21.667], [1.132, 1.504, 21.862], [2.464, -0.314, 20.041], [8.071, 6.719, 19.843], [2.444, 3.404, 20.091], [0.272, 8.315, 18.721], [1.373, -0.394, 18.275], [7.316, 6.483, 16.124], [10.164, 8.503, 23.259], [3.897, 5.075, 19.555], [0.813, 6.751, 23.679], [0.808, -0.245, 23.681], [4.914, 1.504, 23.258], [4.925, -0.16, 19.386], [0.812, 3.251, 23.68], [5.3, 4.973, 17.978], [3.621, 6.754, 23.622], [4.11, 8.497, 19.435], [10.163, 1.504, 23.256], [6.612, 6.691, 18.097], [4.972, 3.144, 19.679], [10.834, 1.287, 15.43], [6.388, 8.502, 21.86], [8.911, 5.005, 21.671], [9.115, 4.47, 15.998], [6.28, 0.019, 16.365], [4.066, 1.858, 10.599], [5.22, 8.045, 17.583], [2.292, 1.584, 18.266], [10.295, 7.826, 11.142], [2.832, 8.635, 17.806], [1.366, 6.745, 17.611], [6.309, 3.469, 18.507], [3.884, 9.654, 14.615], [9.697, 2.803, 14.273], [6.37, 6.242, 12.615], [1.387, -0.072, 16.372], [0.214, 7.753, 13.33], [5.16, 9.334, 13.482], [8.913, 1.015, 12.36], [7.744, 9.068, 15.695], [2.613, 6.703, 19.85], [5.319, 4.031, 14.384], [3.83, 3.981, 16.046]]}, "notes_on_the_results": {"known_limit": "Where our DFT code holds a lanthanide's 4f shell in the core, it uses pslibrary's PAW files with an added f projector. That projector was set by agreement with VASP, so a repeat in VASP isn't wholly independent. "}, "run_times": ["melt and quench of 2 cells with the learned potential PET-MAD, 64 runs (164 atoms): 2,030 to 4,439 s each on 4 vCPUs (AMD EPYC, Intel Xeon).", "r²SCAN relaxation in our DFT code, 128 runs (164 atoms): 111 to 1,265 s each on 16 vCPUs (AMD EPYC, Intel Xeon).", "HSE06 single point in our DFT code, 4 runs (164 atoms): 467 to 897 s each on 16 vCPUs (AMD EPYC, Intel Xeon)."]}